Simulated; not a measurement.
{"formula": "K2TiBr4Cl2", "space_group": "C2/m", "property": "refractive index and optical absorption", "method": {"name": "r²SCAN+rVV10 by independent particles, moved to HSE06's gap, without excitons, local fields, phonons or spin–orbit coupling", "program": "dft", "known_error": "In our tests on 54 crystals with direct gaps over 1.2 eV, it missed the refractive index measured below the gap by 3% on average, while Abbe numbers were about a quarter too high, and absorption near the edge was often only half the measured."}, "notes": ["The onsets share the error of HSE06's gap. We have no test on such crystals, and in our tests on other compounds of early transition metals HSE06 was usually wider than the measured gap, mostly an edge of absorption, by 0.4 to 1.0 eV.", "The remaining notes are on the crystal's structure and ground state.", "The gap of a halide in r²SCAN+rVV10 is typically 25 to 35% too narrow, by our tests."], "values": {"refractive_index_at_long_wavelengths": 2.01, "electronic_permittivity": 4.03, "refractive_index_at_589_nm": 2.16, "refractive_index_at_589_nm_by_polarisation": {"at 22° from a": 2.09, "at 16° from c": 2.18, "along b": 2.21}, "birefringence_at_long_wavelengths": 0.069, "birefringence_at_589_nm": 0.12, "abbe_number": null, "onset_of_direct_absorption_at_1_per_μm_eV": 2.89, "onset_above_band_gap_eV": 0.24, "onset_of_direct_absorption_at_10_per_μm_eV": 3.02, "direct_absorption_at_589_nm_per_μm": 0, "efficiency_of_an_ideal_solar_cell_0.5_μm_thick_by_direct_absorption_percent": 6.4}, "structure": {"cell": {"a": 12.115, "b": 7.251, "c": 7.378, "beta": 127.87}, "sites": [["K", "4i", 0.2482, 0, 0.7705], ["Ti", "2a", 0, 0, 0], ["Br", "8j", 0.0286, 0.2448, 0.2688], ["Cl", "4i", 0.2399, 0, 0.1926]], "relaxed_in": "r²SCAN+rVV10", "starting_structure": "a calculated one from the Alexandria database"}, "ground_state": {"method": "r²SCAN+rVV10", "program": "dft", "energy_above_hull_meV_per_atom": 1, "magnetic_order": "none"}, "notes_on_the_results": {"notes": ["Every transition is moved up by 0.91 eV, which makes the least direct gap 2.67 eV, as in HSE06. The band gap in HSE06 is 2.64 eV, and without phonons nothing is absorbed between the two.", "The transition across r²SCAN+rVV10's least direct gap, at Γ, is forbidden or nearly so: its Kane energy 2|p|²/m is under 0.01 eV. No transition at that point up to 3.0 eV higher has a mean Kane energy of 1 eV.", "Some polarisation reaches 1 per μm at 2.83 eV, and at 3.03 eV all of them do, a spread of 0.20 eV. The first polarisation lies along b and the last at 24° from a, 90° apart.", "Up to 10 eV, the mean ε₂, smoothed by 0.1 eV, has peaks of 5.2 at 3.4 eV, 3.6 at 5.0 eV and 2.5 at 7.0 eV.", "The mean index rises by 0.1831 from 656 to 486 nm, for an Abbe number of 6.4, which doesn't count, since the crystal absorbs at or near those wavelengths.", "Sunlight (AM1.5G) offers 4.6 mA/cm² above the band gap of 2.64 eV, of which a film 500 nm thick on a mirror, with no reflection at its front, absorbs 3.0. With only the radiative loss of a perfect absorber with that gap, a film's efficiency would be 6.4%."]}, "run_times": {"this_property": ["HSE06 single point with band energies (9 atoms, 45 k-points, bands at 5 k-points): 15 s on 16 vCPUs (Intel Xeon).", "r²SCAN+rVV10 single point with independent-particle optics (9 atoms, 4×4×4 k-mesh, 87 bands, k·p interpolation between the k-points): 39 s on 4 vCPUs (AMD EPYC).", "r²SCAN+rVV10 single point with independent-particle optics (9 atoms, 4×4×4 k-mesh, 1 k-point for the optics, 23 empty bands): 22 s on 4 vCPUs (AMD EPYC).", "Together these used 8.1 vCPU-minutes."]}}